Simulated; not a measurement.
{"formula": "TiSn3O8", "space_group": "Immm", "property": "point defect", "of": {"defect": "F on O's site", "site": ["O", "8m", 0.2392, 0, 0.1906]}, "method": {"name": "HSE06 supercell at one k-point, with the atoms relaxed from where r²SCAN left them after a search in PBEsol, and corrected for its size, with r²SCAN's changes of energy in a larger supercell of 252 atoms", "program": "VASP 6.6.1, with our DFT code for the band gap and the permittivities, and pydefect 0.10.1 for the correction", "known_error": "Twenty donors' levels were 0.13 eV from measured ones on average, but the eight deeper than 0.1 eV were 0.3 off and the worst 1.2; those tests had no larger supercell and no relaxation in the hybrid."}, "notes": ["Only the nearest neighbours are listed, so longer bonds may be left out. An element's sites are numbered in the order in which the structure lists them.", "In such a compound of Ti, HSE06's gap may be too wide as well as too narrow, and the levels' depths err with it.", "The remaining notes are on the crystal's structure and ground state.", "The gap in r²SCAN is typically 20 to 30% too narrow, by our tests."], "caution": "Some of these results are doubtful; see the notes after them.", "structure": {"cell": {"a": 6.291, "b": 6.669, "c": 6.681}, "sites": [["Ti", "2a", 0, 0, 0], ["Sn", "2b", 0, 0.5, 0.5], ["Sn", "4f", 0.2492, 0.5, 0], ["O", "4g", 0, 0.2997, 0], ["O", "4h", 0, 0.1964, 0.5], ["O", "8m", 0.2392, 0, 0.1906]], "relaxed_in": "r²SCAN", "starting_structure": "an ordered model of a disordered alloy, made by putting other elements into a structure from the Materials Project or the Crystallography Open Database and relaxing it with the learned potential PET-OMat"}, "values": {"host_band_gap_eV": 3.78, "stable_charges": [1, 0], "further_charges_may_be_stable": true, "transition_levels": [{"charges": "+1/0", "above_valence_band_eV": 3.14, "below_conduction_band_eV": 0.64}], "capture_of_a_carrier": {"charge_before": 0, "captures": "hole", "zero_phonon_line_eV": 3.14, "relaxation_energy_eV": 1.01, "mean_phonon_energy_meV": 77, "huang_rhys_factor": 13.0, "classical_barrier_to_nonradiative_capture_eV": 1.14, "emission_peak_if_radiative_eV": 2.14, "emission_width_at_300_K_eV": 0.69}}, "ground_state": {"method": "r²SCAN", "program": "our DFT code", "energy_above_hull_meV_per_atom": 28, "magnetic_order": "none"}, "notes_on_the_results": {"notes": ["Charges from +1 to −1 were calculated, in a supercell of 96 atoms whose images lie 11.3 Å apart. There, at one mean-value k-point, away from Γ, VASP relaxed 25 defect structures with PBEsol, and then, with r²SCAN, the best at each charge that the defect held. A relaxation stops, often at its first step in the second functional, once it is predicted to gain under 4 meV more in the first or 8 meV in the second, and that gain is counted. One that runs out of steps may have up to 50 meV left. The size correction (after Kumagai and Oba) uses a static permittivity of 19 to 23 by axis. Each of three sites of O had its own search through the charges. The numbers here are for the site O3, on which the defect costs least in r²SCAN, to within 0.05 eV, at a charge of 0.", "VASP then relaxed the perfect cell and two of the defect's structures in HSE06, on the same lattice. The perfect cell's atoms moved by up to 0.01 Å, which gained 0.01 eV, and the defect's structures were given the same moves beforehand. The valence-band top is the perfect cell's highest level, moved by r²SCAN's step from its k-point to the true top. The gap of 3.78 eV is HSE06's by our DFT code on r²SCAN's structure, plus the 0.02 eV by which relaxing widened it at the cell's k-point. These values leave out spin–orbit coupling, which hardly changes the ground state's gap.", "With r²SCAN, VASP also relaxed the states that are stable or nearly so in a larger supercell, of 252 atoms whose images lie 14.8 Å apart, and corrected them likewise. That changed their energies by −0.02 eV at +1 and −0.02 eV at 0. HSE06 wasn't run in that cell, and its energies at those charges are given the same changes.", "As the Fermi level rises through the gap, the defect's charge goes from +1 to 0. (+1/0) lies 3.14 eV above the valence-band top and 0.64 eV below the conduction-band bottom. No negative state was found to be stable in the gap (but no starting structure put a second electron into the first one's distortion).", "Counting from the valence-band top, the study from r²SCAN's energies, in HSE06's gap of 3.76 eV on r²SCAN's structure, has (+1/0) at 3.04 eV. That study's energy at a charge of 0 isn't plain r²SCAN's, whose self-interaction tends to spread a carrier. The trapped electron's energy is taken from its orbital, as calculated in the same structure without that carrier.", "At a charge of +1, it has 2 Sn at 2.18 Å, 1 Ti at 2.21 Å and 1 O at 2.53 Å, where O had 1 Ti at 1.97 Å, 2 Sn at 2.07 Å and 1 O at 2.54 Å. At a charge of 0, with one unpaired electron and 90% of the atoms' spin on one Ti, it has 2 Sn at 2.17 Å, 1 Ti at 2.18 Å and 1 O at 2.60 Å, where O had 1 Ti at 1.97 Å, 2 Sn at 2.07 Å and 1 O at 2.54 Å.", "The defect's own relaxation in HSE06 gained 0.01 eV at +1 and 0.02 eV at 0. With self-interaction taken out, the study in r²SCAN traps an electron 0.72 eV from the conduction-band bottom, at a charge of 0. Methods can differ by half an eV or more on such a carrier, even on one structure.", "At a charge of 0 the defect can capture a hole from the valence-band top, which frees 3.14 eV. The atoms then move, by 1.5 amu^½ Å in mass-weighted distance, and give 1.01 eV to phonons, so the emission peaks at 2.14 eV. Of that relaxation, 0.31 eV is the correction for the cell's size, mostly for the ions' polarisation beyond it. The motion and its forces are only those within the cell. By the forces that set off that motion, the phonons' mean energy is 77 meV, and so the Huang–Rhys factor is 13. That makes the band 0.66 eV wide at half its height in the cold, and 0.69 eV at 300 K. The two states' parabolas cross 1.1 eV up, which is the classical barrier to capture without light. Any error in HSE06's gap passes into these energies. Stiff modes rule the phonons' mean energy, so the Huang–Rhys factor is a lower bound. In our one test, HSE06 put the emission of C in GaN 0.6 eV too low.", "At a charge of −1 the extra electrons spread widely from each of the search's usual starting structures that settled in PBEsol, whose conduction band lies too low. A DX centre isn't ruled out.", "The levels on the other sites are only for information, and are from r²SCAN's energies in the first supercell, counted from HSE06's valence-band top. On O1 it costs 0.09 eV more in mid-gap, and has (+1/0) at 3.20 eV. On O2 it costs 0.36 eV more in mid-gap, and has (+1/0) at 3.25 eV."]}, "run_times": {"this_property": ["Our DFT code, r²SCAN single point (12 atoms, 4×4×4 k-mesh): 6 s on 4 vCPUs (Intel Xeon Platinum 8375C).", "Our DFT code, HSE06 single point with band energies (12 atoms, 4×4×4 k-mesh, bands at 1 k-point): 25 s on 16 vCPUs (Intel Xeon).", "Our DFT code, r²SCAN single point with band energies (12 atoms, 5×5×5 k-mesh, bands at 4 k-points): 8 s on 4 vCPUs (Intel Xeon 6975P-C).", "Our DFT code, r²SCAN DFPT Γ-point phonons, permittivity and Born charges with their ground state (12 atoms, 108 k-points, further k-points of its own for the field's response): 29 s on 16 vCPUs (Intel Xeon).", "pydefect, finite-size charge corrections, 43 runs: 2 to 5 s each on 4 vCPUs, summing to 97 s.", "Its runs, timed or not, include those on the perfect crystal, and the semilocal search for the defect's structures."]}}